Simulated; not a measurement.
{"formula": "KNbS4", "space_group": "C2/c", "property": "vacancy", "of": {"defect": "K vacancy", "charge": 0}, "method": {"name": "r²SCAN+rVV10 supercell, relaxed in a fixed cell", "program": "dft", "known_error": "In 25 pure metals the vacancy's energy was 0.3 eV from the measured one on average and up to 1.1 eV off, and five vacancies other than O's in compounds with a gap were 0.2 to 1.1 eV too low; no alloy or metallic compound was checked, and of magnetic compounds only two oxides, whose O vacancies were 0.3 and 0.9 eV too high."}, "notes": ["It is in a supercell of 60 atoms that repeats every 10.4 Å.", "In the compound the chemical potential of K is at most its element's, and wherever it is lower, the vacancy costs less by as much.", "This functional tends to spread holes that may really be localised, with a distortion and a deep level, and no starting structure was made to localise a single one.", "Only the neutral defect was calculated, though in a crystal with a gap a charged one may cost less."], "caution": "The crystal's structure or ground state is in some doubt; see the notes after the results.", "values": {"formation_energy_with_its_atom_put_in_its_element_eV": 3.9, "the_same_with_no_atom_moved_eV": 4.03, "element_as": "bcc K (space group Im-3m)", "change_of_net_moment_muB": 0.8}, "structure": {"cell": {"a": 7.741, "b": 12.34, "c": 6.576, "beta": 93}, "sites": [["K", "4e", 0, 0.1337, 0.25], ["Nb", "4e", 0, 0.5604, 0.25], ["S", "8f", 0.1017, 0.2636, 0.6548], ["S", "8f", 0.2112, 0.5123, 0.5131]], "relaxed_in": "r²SCAN+rVV10", "starting_structure": "a calculated one from the Alexandria database"}, "ground_state": {"method": "r²SCAN+rVV10", "program": "dft", "energy_above_hull_meV_per_atom": 62, "magnetic_order": "none"}, "notes_on_the_results": {"notes": ["Relaxing moves the nearest atoms: 8 S by between 0.27 Å inwards and 0.02 Å outwards.", "The crystal's gap in r²SCAN+rVV10 is 0.96 eV, and the vacancy leaves 1.0 holes in the valence band or near it.", "A learned potential (PET-OMat) gave DFT its first guess, and found no other low minimum by pushing the atoms around this vacancy. From the undistorted crystal, DFT reached the same energy.", "The remaining notes are on the crystal's structure and ground state.", "At its size, the gap in r²SCAN+rVV10 is typically 20 to 40% too narrow, by our tests, and can be under half the real one."]}, "run_times": {"this_property": ["The learned potential PET-OMat, relaxations of a supercell with a vacancy (59 atoms, 1 defect position): 42 s on 16 vCPUs (Intel Xeon).", "r²SCAN+rVV10 relaxation in a fixed cell, 5 runs (6 k-points): from 23 s (59 atoms, 7 steps) to 58 s (59 atoms, 6 steps) on 16 vCPUs, summing to 3.0 min.", "r²SCAN+rVV10 single point, 7 runs: from 20 s to 80 s (both of those: 59 atoms, 6 k-points, spin-polarised) on 16 vCPUs, summing to 4.0 min.", "r²SCAN+rVV10 single point, 2 runs (12 atoms): 8 s (60 k-points) and 10 s (30 k-points) on 4 vCPUs.", "Together these used 2.1 vCPU-hours.", "Its runs, timed or not, include those on the perfect crystal, but not any shared ones behind its element's energy."]}}